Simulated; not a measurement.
{"formula": "CaS", "space_group": "Fm-3m", "property": "spin–orbit splittings at the band edges", "method": {"name": "r²SCAN with spin–orbit coupling", "program": "dft", "known_error": "In our tests on 11 semiconductors with no atom heavier than tellurium, r²SCAN's split-off energies were typically 5% under the measured ones (in Carrier and Wei, arXiv:cond-mat/0403409), while its gaps are usually too narrow, and its spin splittings have had only one test against measurement (Sakano et al., arXiv:1205.3005)."}, "notes": ["The bands, and so the gap, were made self-consistent with spin–orbit coupling, with no atom moved.", "The crystal has an inversion, which with time reversal keeps every level twofold, so no band's spins are split.", "The remaining notes are on the crystal's structure and ground state.", "The gap in r²SCAN is typically 20 to 30% too narrow, by our tests."], "values": {"r²SCAN_gap_without_the_coupling_eV": 2.8, "r²SCAN_gap_with_the_coupling_eV": 2.77, "valence_top_at": "Γ", "conduction_bottom_at": "X", "valence_split_off_energy_eV": 0.09, "valence_spin_splitting_meV": 0, "valence_spin_splitting_coefficient_α_eV_Å": 0, "conduction_spin_splitting_meV": 0, "conduction_spin_splitting_coefficient_α_eV_Å": 0}, "measured": ["The measured band gap is about 4.43 eV, an indirect gap between Γ and X, at an unstated temperature, taken here to be of the form with space group Fm-3m (quoted by Ziati and Ez – Zahraouy, arXiv:2202.06947, 2022).", "A measured gap includes the effects of vibrations and of spin–orbit coupling, which usually narrow it, and an optical one is lower again by the exciton's binding. Where the gap is indirect, a value that isn't said to be direct or indirect may be the lowest direct gap.", "Measured: band gap 4.41 eV.", "Measured: band gap 4.43 eV (NaCl structure, 2 K, indirect, X-Gamma).", "Measured: band gap 4.4 eV (indirect)."], "structure": {"cell": {"a": 5.696}, "sites": [["Ca", "4a", 0, 0, 0], ["S", "4b", 0.5, 0.5, 0.5]], "relaxed_in": "r²SCAN", "starting_structure": "a measured one from the Crystallography Open Database"}, "ground_state": {"method": "r²SCAN", "program": "dft", "energy_above_hull_meV_per_atom": 0, "magnetic_order": "none"}, "notes_on_the_results": {"notes": ["Without the coupling, the valence edge at Γ is a threefold level. With it, the edge there is fourfold, counting spins, and a twofold level lies 90 meV lower, which is the split-off energy.", "Without the coupling, the conduction edge isn't a threefold level that lies clear of the other bands, so it gets no split-off energy."]}, "run_times": {"this_property": ["r²SCAN+SOC single point with band energies (2 atoms, 6×6×6 k-mesh, with a search for the band edges): 6 s on 4 vCPUs (Intel Xeon)."]}}